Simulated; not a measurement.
{"fragment": "HCO", "formula": "CHO", "covered_by": "Br*, 6 in the cell, or 5.3 a nm²", "face": "Mo(110)", "about": "Part of a network of reactions for the thermal atomic layer deposition of Mo on itself. The slab was cut from the crystal at rev-vdW-DF2's lattice (a = 3.149 Å), and is 6.7 Å thick, with its lowest 50% of atoms held. In rev-vdW-DF2's tests of this slab with Cl, CO and an adatom, a finer k-mesh than the energies' moved an energy of adsorption by up to 0.03 eV (1.5%), a wider cell (where the site was the same) by 0.02 eV (0.8%), and more held layers by 0.02 eV (0.9%), where the percentages are of those energies' mean size. ", "method": "Plane-wave PAW DFT in our DFT code. rev-vdW-DF2 made the structures and vibrations, from starts that learned potentials proposed, and r²SCAN+rVV10, optB88-vdW and RPBE are single points on those structures. optB88-vdW is close kin to rev-vdW-DF2, so their agreement shows little. RPBE has no dispersion, so it binds large fragments too weakly, to the slab and to each other. A star marks what is adsorbed. Energies are electronic, with no zero-point energy unless they say so. PET-MAD ran with D3 dispersion. The slab is Mo64, with its lowest 32 atoms held, in a cell of 1.12 nm² by 22.5 Å, with a dipole correction. Its k-mesh is 2×2 shifted for structures and 3×3 for energies, which are extrapolated from a Gaussian smearing of 0.2 eV. Each energy had a search for lower electronic states. rev-vdW-DF2's also tested for a magnet, and the other methods have spin only where it found one. In a bond or a structure the slab's atoms are marked (s) and the layer's (l), and z is from the slab's highest atom under the layer alone. Atoms count as bonded within 1.22 times the sum of their covalent radii plus 0.1 Å, and hollows of different stacking aren't told apart. Wavenumbers are with the slab held still, so by the reduced mass the stretch of a bond to one of its atoms is too low, by up to about half where that atom is much the lighter. The layer is held still too, so the stretch of a heavy atom's bond to one of its light atoms can be several times too low. The layer's copies are spectators, and whatever the equation names is added to them. Every structure has that same count, which stay whole on the slab but are arranged anew, and its energy is taken against the layer alone, as its own search arranged it, which needn't be the lowest way. What is added can squeeze the spectators into the rest of a small cell, which can cost more than on a wide face at this coverage. Only a metal atom that is added, bare or in a complex, may bond to spectators, and not if one of its ligands is their like. Any other bond to one counts as another species, and so as another step. Whether such a layer would form, or last at a process's temperature, isn't tested here.", "the_layer_alone_in_rev-vdW-DF2": {"copies_by_their_bonds": {"Br to 3 Mo": 6}}, "known_errors": ["Against 9 binding energies of H, O and small molecules on Ru, Rh and Ir, derived from measurements, the mean absolute error was 0.33 eV (29% of the mean size) in rev-vdW-DF2, 0.49 (43%) in r²SCAN+rVV10, 0.33 (29%) in optB88-vdW and 0.29 (25%) in RPBE. In rev-vdW-DF2, all of them were too strong. RPBE's error is mostly that of NH₃ and two alkanes, which it binds too weakly or not at all. In rev-vdW-DF2, 7 differences between them of over 0.2 eV (0.61 on average) were 25% off, and 100% had the right sign. So rev-vdW-DF2 missed our pass mark (0.2 eV and 25%, with differences under 50% off and 85% right in sign). Trends between faces are barely tested. No measured case had a halogen, a precursor or a large ligand, or was on Mo or a compound.", "That check is of clean faces. Among spectators only two values were checked, water's binding among O on Ru and CO's barrier to burning among O on Rh (with 0.44 of a layer, against the measured 0.5), and the mean absolute error was 0.18 eV (20% of the mean size) in rev-vdW-DF2, 0.33 (37%) in r²SCAN+rVV10, 0.18 (21%) in optB88-vdW and 0.27 (30%) in RPBE. These are too few for a pass.", "A lower arrangement may exist. A fragment that is no step's reactant has seldom had such a start.", "Of 161 random states and tops on covered faces, a search twice as long from another seed found one lower by over 0.1 eV for 29 (18%), by 1.12 eV at most, and only a higher one for 25. It found one for 1 of the 2 that had none.", "In 14 random cases with no spin in the narrower cells, VASP's r²SCAN+rVV10 gave the saddles' heights over their two ends within 0.008 eV of this program's on average (1.0% of their mean size), and 0.04 eV at worst."], "search": "The learned potential PET-MAD relaxed 72 starts, and then 32 changes to the lowest. Some were set aside, as it broke up (6 starts); it bonded to a spectator (5 starts). Another learned potential relaxed the lowest again. DFT relaxed 5 of the proposed structures.", "reaction": "CH4(g) + H2O(g) → HCO* + 2.5 H2(g)", "its_energy_eV": {"covered": {"rev-vdW-DF2": 0.6, "r²SCAN+rVV10": 0.63, "optB88-vdW": 0.59, "RPBE": 1.55, "range": "0.96 eV, 114% of their mean size (0.04 eV without RPBE)", "signs": "agree"}, "clean": {"rev-vdW-DF2": 0.19, "r²SCAN+rVV10": 0.25, "optB88-vdW": 0.16, "RPBE": 0.96}}, "rise_from_the_clean_face_eV": {"rev-vdW-DF2": 0.41, "r²SCAN+rVV10": 0.38, "optB88-vdW": 0.43, "RPBE": 0.6, "range": "0.22 eV, 48% of their mean size (0.05 eV without RPBE)", "signs": "agree"}, "in_rev-vdW-DF2": {"bonded": "C to 3 Mo; O to 3 Mo", "bonded_on_the_clean_face": "C to 3 Mo; O to 2 Mo", "bonds_to_the_slab_Å": {"C1–Mo(s)": [2.17, 2.28, 2.28], "O3–Mo(s)": [2.11, 2.28, 2.28]}, "own_bonds_Å": {"C1–H2": 1.1, "C1–O3": 1.41}, "bader_charge_e": -1.19, "bader_charges_e": {"C1": -0.16, "H2": 0.06, "O3": -1.09}, "work_function_eV": {"the_layer_alone": 4.43, "with_it": 4.37}, "wavenumbers_cm-1": "207 244 287 350 500 736 881 1182 2942", "to_the_nearest_spectators_Å": ["O3–Br(l) 3.27", "O3–Br(l) 3.27", "C1–Br(l) 4.51"], "structure_Å": "C1 0.00 0.00 1.44; H2 0.23 -0.17 2.50; O3 -1.15 0.81 1.32; Mo(s) -1.46 -1.03 0.02; Mo(s) 1.27 -0.89 -0.08; Mo(s) 0.48 1.72 0.02; Mo(s) -2.43 1.72 -0.10; Br(l) 0.54 3.50 2.12; Br(l) -3.11 -1.68 2.12; Br(l) 4.35 1.00 2.09"}, "run_times": ["a search for a fragment's layers with the learned potential PET-MAD (78 atoms): 1,186 s on 16 vCPUs (AMD EPYC).", "anneals by molecular dynamics, and relaxations with a learned potential, and not DFT (70 atoms): 137 s on one shared H100.", "relaxations with a learned potential, and not DFT, 2 runs (70 to 73 atoms): 1 s each on one shared H100.", "rev-vdW-DF2 relaxation of a slab in our DFT code, 10 runs (70 to 73 atoms): 35 to 180 s each on 16 vCPUs (AMD EPYC, Intel Xeon).", "rev-vdW-DF2 single point on a slab in our DFT code, with a search for lower electronic states, 3 runs (70 to 73 atoms): 38 to 264 s each on 16 vCPUs (AMD EPYC).", "a search for a fragment's poses with the learned potential PET-MAD (67 atoms): 72 s on 16 vCPUs (AMD EPYC).", "a search for a fragment's poses among spectators with the learned potential PET-MAD (73 atoms): 381 s on 16 vCPUs (Intel Xeon).", "r²SCAN+rVV10 single point on a slab in our DFT code, with a search for lower electronic states, 2 runs (70 to 73 atoms): 92 to 312 s each on 16 vCPUs (AMD EPYC, Intel Xeon).", "optB88-vdW single point on a slab in our DFT code, with a search for lower electronic states, 2 runs (70 to 73 atoms): 28 to 54 s each on 16 vCPUs (AMD EPYC).", "RPBE single point on a slab in our DFT code, with a search for lower electronic states, 2 runs (70 to 73 atoms): 28 to 37 s each on 16 vCPUs (AMD EPYC).", "rev-vdW-DF2 force constants of an adsorbate by finite differences in our DFT code (73 atoms): 387 s on 16 vCPUs (Intel Xeon)."]}